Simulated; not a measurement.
{"material": "amorphous SiO₂/largely crystalline HfO₂ with an oxide layer of 50% La and 50% Y", "family": "dipole layers between amorphous silica and largely crystalline hafnia", "design": {"dopant": "Y", "codopant": "La", "share": 50}, "added_cations_1e14_per_cm2": {"La": 3.63, "Y": 3.63}, "method": "Learned potentials made this structure. NEP89 quenched the two films, and PET-MAD relaxed them, and then, with every mass set to 25 u, melted the middle of the stack at 5000 K, held it at 3200 K for 4.5 ps, cooled it to 1400 K in 9 ps and then to 100 K, and relaxed it. r²SCAN at 500 eV (PAW, Γ point, dipole correction) then relaxed it for up to 12 steps, towards 0.12 eV/Å. Atoms tagged 0 stayed where the potentials put them, and those tagged 2 moved as one body. The undoped stacks' and crystalline oxides' values were calculated beforehand in the DFT code, with the same PAW files. A threshold shift is the vacuum step of a blank, which is the same stack with a layer of HfO₂, less this stack's.", "check_against_measurements": "This method missed its check: for six elements, differences between mean shifts were 0.32 V off, where 0.25 was allowed and predicting no change gives 0.44. That supports a large change's direction, and not its size. The other quantities are unchecked. Measured with Y alone, in other stacks: −0.14 V for 0.1 nm of its oxide, and −0.22 V for 0.7 nm (Zheng et al., IEEE Transactions on Electron Devices, 2022).", "limits": "There is no silicon channel, gate metal or fixed charge, and the layer was put at the interface by hand. The potentials have no explicit long-range electrostatics. PET-MAD's energies favour large dipoles more than r²SCAN's do, so it probably exaggerates differences between layers. The slab's free faces can set its gap. The melt's height is fixed by an assumed volume for each oxide, which the added thickness mostly repeats.", "note": "This is one small glass. Its step scatters from glass to glass by 0.6 to 1.2 V, depending on the layer, so only the mean of many is a prediction. A state's shares are as the DFT code divides it among the atoms, and another division would give other shares.", "zero_of_the_shifts": "The blank only adds HfO₂ to HfO₂, which should shift nothing, yet its vacuum step lies 0.26 ± 0.05 V from that of the stack with no layer, for an unknown cause. So the zero of these shifts is unsure by about that much, and those from the blank were mostly more negative than the measured ones.", "threshold_shift_of_all_cells_V": {"mean": -0.47, "standard_error": 0.073, "cells": 127, "mean_from_the_stack_with_no_layer": -0.209}, "r2SCAN": {"vacuum_step_hafnia_less_silica_eV": -1.564, "slab_gap_eV": 3.973, "highest_filled_state_shares": {"Si": 0.02, "O": 0.95, "Hf": 0.0, "Y": 0.01, "La": 0.03}, "lowest_empty_state_shares": {"Si": 0.0, "O": 0.39, "Hf": 0.6, "Y": 0.0, "La": 0.0}, "threshold_shift_V": -0.037, "largest_force_left_eV_per_angstrom": 0.081, "dopants": {"La": {"effective_coordination_number": 5.55, "oxygen_bond_angstrom": 2.428, "share_of_its_oxygens_on_Si": 0.4, "share_of_its_oxygens_on_Hf": 0.75}, "Y": {"effective_coordination_number": 5.1, "oxygen_bond_angstrom": 2.247, "share_of_its_oxygens_on_Si": 0.61, "share_of_its_oxygens_on_Hf": 0.5}}, "Si_O_Si_bridges": 39, "oxygens_on_one_Si": 18, "O_O_bonds": 0}, "structure_from_the_learned_potentials": {"cell_angstrom": [10.5, 10.5, 29.0], "elements": "Si Si Si Si O Si O O O O O O O O Si O Si O O O O Si Si O Si O Si Si O Si O Si O O Si O O Si Si O Si O O O Si O Si O O O O O O O O Si O O O Si O O O O O O Si O O O Si O O O O Hf Hf Hf O O Hf O Hf O Hf O O Hf O O Hf Hf O O Hf Hf O O Hf Hf O O O O Hf O O Hf O Hf O O Hf O O O O O O O Hf O O O O Hf Hf O O O O O Hf Hf O O O O O O O O Hf Hf Y O O La O La O O O Y La O O O O O Y Y La O", "tags": "10110101010010101001100110010000001010010001110011011111001011010101111012222222211112211112212111111122111221212121221211121121221112221212222211111111111111111111", "positions_angstrom": [[2.322, 1.874, 16.81], [0.029, 0.477, 6.137], [8.605, 3.371, 13.435], [1.462, 1.067, 9.86], [0.359, 4.674, 5.498], [7.174, 2.53, 10.78], [9.82, 3.483, 7.52], [7.286, 0.977, 11.145], [0.684, 6.24, 7.707], [5.678, 10.254, 9.659], [0.181, 1.954, 5.485], [3.672, 9.9, 7.789], [10.047, 7.301, 10.183], [10.15, 7.222, 5.509], [4.647, 3.852, 9.429], [7.643, 7.976, 5.587], [10.347, 6.14, 9.127], [6.54, 6.491, 7.385], [8.519, 3.264, 5.217], [3.367, 8.993, 10.325], [5.703, 7.089, 15.254], [5.299, 6.483, 8.397], [2.772, 0.63, 7.188], [4.882, 8.914, 16.936], [7.085, 9.999, 10.497], [7.267, 3.893, 7.439], [9.726, 9.904, 8.658], [5.991, 7.763, 16.694], [4.418, 3.445, 7.888], [9.18, 8.419, 6.013], [9.658, 9.838, 5.338], [4.358, 3.107, 6.318], [4.987, 6.878, 5.306], [2.139, 1.494, 8.416], [1.609, 3.88, 10.653], [1.559, 10.446, 6.345], [1.734, 9.027, 12.51], [0.732, 6.16, 6.077], [6.57, 6.749, 5.796], [5.227, 7.945, 8.984], [3.713, 6.039, 5.969], [9.44, 8.628, 7.632], [3.912, 6.239, 7.573], [5.648, 2.928, 10.332], [4.435, 9.332, 9.157], [7.803, 5.481, 16.402], [8.556, 4.02, 8.394], [9.779, 0.637, 7.582], [10.027, 2.707, 13.766], [0.551, 6.684, 13.1], [2.232, 6.563, 5.576], [2.451, 0.692, 11.092], [5.353, 5.328, 9.524], [7.099, 8.801, 11.6], [8.235, 3.11, 9.698], [1.762, 7.753, 13.573], [7.074, 5.351, 5.146], [8.817, 5.601, 8.717], [7.56, 3.162, 12.222], [9.993, 3.36, 5.908], [0.704, 4.995, 9.936], [8.844, 5.003, 13.375], [3.708, 4.437, 5.621], [0.493, 10.26, 9.622], [3.584, 1.677, 6.229], [1.816, 4.142, 12.22], [7.146, 3.866, 5.814], [3.204, 3.896, 10.163], [0.835, 2.479, 10.334], [8.378, 9.867, 9.535], [2.966, 9.769, 11.73], [5.812, 2.971, 5.584], [0.696, 3.2, 19.815], [0.696, 6.924, 23.801], [7.699, 6.923, 23.794], [4.198, 0.305, 22.323], [5.948, 2.969, 23.424], [7.698, 0.307, 22.325], [5.948, 4.44, 22.031], [9.45, 6.968, 21.838], [9.447, 2.969, 23.43], [7.923, 0.706, 16.389], [4.101, 9.89, 18.483], [5.894, 0.574, 18.208], [0.746, 9.842, 18.724], [5.949, 6.967, 21.838], [9.449, 4.44, 22.04], [0.638, 4.733, 18.269], [8.188, 7.366, 14.168], [4.181, 5.955, 20.213], [7.92, 10.074, 18.123], [7.699, 5.554, 22.321], [7.694, 4.117, 23.851], [0.745, 5.86, 20.159], [0.698, 5.556, 22.326], [7.73, 4.671, 18.262], [0.632, 8.391, 20.105], [7.543, 8.404, 19.578], [7.048, 5.558, 14.545], [2.496, 2.176, 19.813], [9.725, 0.794, 18.19], [6.201, 3.361, 17.762], [2.445, 1.72, 21.841], [2.447, 9.693, 22.04], [9.412, 2.093, 19.755], [0.769, 0.645, 20.244], [2.438, 0.792, 18.128], [0.696, 0.307, 22.327], [5.95, 1.717, 21.841], [5.882, 7.122, 19.815], [2.444, 6.971, 21.843], [7.654, 3.169, 19.888], [4.198, 5.555, 22.322], [9.323, 3.405, 17.999], [4.2, 6.922, 23.797], [9.66, 8.766, 18.069], [9.447, 9.691, 22.035], [4.199, 4.114, 23.849], [4.2, 3.126, 19.622], [5.949, 9.689, 22.034], [5.923, 2.084, 19.633], [4.385, 8.456, 19.792], [7.598, 5.834, 20.067], [0.697, 1.674, 23.802], [7.428, 8.474, 16.842], [9.356, 7.378, 19.762], [2.448, 2.969, 23.427], [7.829, 0.604, 20.032], [7.696, 9.365, 23.851], [0.695, 9.367, 23.852], [9.485, 6.057, 18.288], [4.112, 0.635, 20.182], [2.45, 7.118, 19.705], [2.447, 8.219, 23.428], [4.199, 9.364, 23.851], [0.698, 4.117, 23.854], [0.222, 4.899, 16.232], [7.698, 1.674, 23.8], [5.785, 6.545, 17.841], [4.197, 1.672, 23.796], [2.448, 4.441, 22.038], [9.447, 1.72, 21.844], [5.948, 8.217, 23.424], [9.447, 8.218, 23.424], [9.063, 7.09, 12.151], [2.374, 8.744, 18.314], [5.459, 4.266, 14.916], [4.0, 4.717, 16.796], [1.218, 8.082, 15.064], [6.03, 1.897, 15.829], [3.287, 7.114, 13.356], [7.809, 3.1, 14.832], [1.082, 1.449, 15.948], [5.489, 8.136, 13.172], [4.04, 4.835, 13.018], [3.783, 2.007, 16.2], [2.782, 4.635, 14.89], [6.04, 6.064, 12.789], [2.284, 5.928, 18.086], [4.261, 9.856, 12.678], [0.772, 4.619, 14.105], [9.559, 2.142, 16.11], [9.696, 7.26, 16.004], [2.114, 3.23, 17.726]]}, "structure_after_r2SCAN": {"cell_angstrom": [10.5, 10.5, 29.0], "elements": "Si Si Si Si O Si O O O O O O O O Si O Si O O O O Si Si O Si O Si Si O Si O Si O O Si O O Si Si O Si O O O Si O Si O O O O O O O O Si O O O Si O O O O O O Si O O O Si O O O O Hf Hf Hf O O Hf O Hf O Hf O O Hf O O Hf Hf O O Hf Hf O O Hf Hf O O O O Hf O O Hf O Hf O O Hf O O O O O O O Hf O O O O Hf Hf O O O O O Hf Hf O O O O O O O O Hf Hf Y O O La O La O O O Y La O O O O O Y Y La O", "tags": "10110101010010101001100110010000001010010001110011011111001011010101111012222222211112211112212111111122111221212121221211121121221112221212222211111111111111111111", "positions_angstrom": [[2.171, 2.876, 16.567], [0.029, 0.477, 6.137], [8.417, 3.982, 13.171], [1.372, 1.222, 9.816], [0.359, 4.674, 5.498], [7.058, 2.652, 10.764], [9.82, 3.483, 7.52], [7.246, 1.108, 11.128], [0.684, 6.24, 7.707], [5.717, 10.347, 9.494], [0.181, 1.954, 5.485], [3.672, 9.9, 7.789], [10.022, 7.525, 9.986], [10.15, 7.222, 5.509], [4.568, 3.894, 9.412], [7.643, 7.976, 5.587], [10.31, 6.232, 9.09], [6.54, 6.491, 7.385], [8.519, 3.264, 5.217], [3.466, 9.231, 10.419], [5.603, 7.827, 15.091], [5.299, 6.483, 8.397], [2.772, 0.63, 7.188], [4.752, 9.764, 16.727], [7.066, 10.174, 10.401], [7.267, 3.893, 7.439], [9.726, 9.904, 8.658], [5.894, 8.642, 16.46], [4.418, 3.445, 7.888], [9.18, 8.419, 6.013], [9.658, 9.838, 5.338], [4.358, 3.107, 6.318], [4.987, 6.878, 5.306], [2.139, 1.494, 8.416], [1.542, 4.013, 10.639], [1.559, 10.446, 6.345], [1.649, 9.494, 12.4], [0.732, 6.16, 6.077], [6.57, 6.749, 5.796], [5.158, 7.941, 9.029], [3.713, 6.039, 5.969], [9.44, 8.628, 7.632], [3.912, 6.239, 7.573], [5.527, 2.922, 10.291], [4.454, 9.386, 9.146], [7.667, 6.333, 16.221], [8.556, 4.02, 8.394], [9.779, 0.637, 7.582], [9.788, 3.294, 13.58], [0.494, 7.152, 12.98], [2.232, 6.563, 5.576], [2.452, 1.022, 10.992], [5.345, 5.335, 9.53], [7.058, 8.997, 11.499], [8.183, 3.179, 9.727], [1.682, 8.231, 13.456], [7.074, 5.351, 5.146], [8.817, 5.601, 8.717], [7.283, 3.371, 12.2], [9.993, 3.36, 5.908], [0.649, 5.189, 10.017], [8.629, 5.551, 12.809], [3.708, 4.437, 5.621], [0.454, 10.364, 9.653], [3.584, 1.677, 6.229], [1.774, 4.3, 12.199], [7.146, 3.866, 5.814], [3.11, 4.028, 10.087], [0.729, 2.651, 10.23], [8.374, 9.967, 9.504], [2.955, 10.161, 11.696], [5.812, 2.971, 5.584], [0.542, 4.243, 19.562], [0.521, 8.044, 23.546], [7.525, 8.043, 23.539], [4.024, 1.425, 22.068], [5.774, 4.089, 23.169], [7.524, 1.426, 22.07], [5.774, 5.56, 21.776], [9.276, 8.088, 21.583], [9.273, 4.089, 23.175], [7.787, 1.631, 16.111], [3.941, 10.916, 18.16], [5.757, 1.54, 17.938], [0.577, 10.863, 18.506], [5.775, 8.087, 21.583], [9.275, 5.56, 21.785], [0.474, 5.696, 18.035], [8.136, 7.889, 13.952], [4.006, 7.055, 19.954], [7.772, 11.046, 17.843], [7.524, 6.674, 22.066], [7.52, 5.237, 23.596], [0.559, 6.932, 19.911], [0.524, 6.676, 22.071], [7.533, 5.686, 18.103], [0.466, 9.448, 19.891], [7.386, 9.456, 19.296], [6.978, 6.176, 14.358], [2.35, 3.21, 19.542], [9.565, 1.796, 17.931], [6.035, 4.324, 17.575], [2.271, 2.84, 21.586], [2.273, 10.813, 21.785], [9.235, 3.114, 19.51], [0.578, 1.711, 19.999], [2.188, 1.788, 17.868], [0.522, 1.427, 22.072], [5.776, 2.837, 21.586], [5.729, 8.224, 19.575], [2.27, 8.091, 21.588], [7.465, 4.218, 19.712], [4.024, 6.675, 22.067], [9.122, 4.396, 17.835], [4.026, 8.041, 23.542], [9.522, 9.751, 17.817], [9.273, 10.811, 21.78], [4.025, 5.234, 23.594], [4.042, 4.188, 19.387], [5.775, 10.809, 21.779], [5.761, 3.11, 19.363], [4.263, 9.562, 19.519], [7.457, 6.922, 19.863], [0.523, 2.794, 23.546], [7.306, 9.409, 16.538], [9.218, 8.398, 19.493], [2.274, 4.088, 23.172], [7.658, 1.662, 19.761], [7.522, 10.485, 23.596], [0.521, 10.486, 23.597], [9.333, 7.028, 18.051], [3.928, 1.693, 19.882], [2.274, 8.152, 19.437], [2.273, 9.339, 23.173], [4.024, 10.484, 23.596], [0.524, 5.237, 23.599], [0.001, 5.65, 15.999], [7.524, 2.794, 23.545], [5.734, 7.465, 17.662], [4.023, 2.792, 23.541], [2.274, 5.561, 21.783], [9.273, 2.84, 21.589], [5.774, 9.337, 23.169], [9.273, 9.338, 23.169], [9.002, 7.577, 11.926], [2.207, 9.759, 18.071], [5.293, 5.003, 14.816], [3.884, 5.711, 16.633], [1.178, 8.642, 14.927], [5.868, 2.782, 15.615], [3.205, 7.618, 13.201], [7.689, 4.108, 14.644], [0.942, 2.649, 15.618], [5.366, 8.624, 13.002], [3.917, 5.35, 12.88], [3.658, 2.771, 16.025], [2.638, 5.31, 14.765], [5.878, 6.551, 12.658], [2.087, 6.929, 17.838], [4.198, 10.384, 12.67], [0.679, 5.104, 13.955], [9.383, 3.127, 15.959], [9.568, 8.057, 15.767], [2.029, 4.229, 17.5]]}, "run_times": ["melt and quench of 2 cells with the learned potential PET-MAD, 64 runs (164 atoms): 2,555 to 6,030 s each on 4 vCPUs (AMD EPYC, Intel Xeon).", "r²SCAN relaxation, 128 runs (164 atoms): 91 to 1,056 s each on 16 vCPUs (AMD EPYC, Intel Xeon).", "HSE06 single point, 4 runs (164 atoms): 394 to 1,043 s each on 16 vCPUs (AMD EPYC, Intel Xeon)."]}